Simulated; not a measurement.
{"what": "Modifying a surface, as before an etch: N replaced by 3 Br, on bare GaN(10-10)", "coverage": "3 exchanges in the cell, which is 3.0 per nm², or 1/2 for each (1×1) cell of the unreconstructed face", "series": "The coverage changes, through 1, 2, 3 and 4 in the cell.", "method": "Plane-wave PAW DFT in our DFT code, with a smooth cutoff centred on 570 eV, a Γ-centred 2×2 mesh, a dipole correction, and Gaussian smearing of 0.02 eV, extrapolated to zero. Slabs and gases were relaxed in r²SCAN+rVV10. RPBE, rev-vdW-DF2 and HSE06 are single points on the r²SCAN+rVV10 structures and lattice, and of those only rev-vdW-DF2 has dispersion. The cell keeps the untreated lattice, so a modified layer can be strained. Energies have no zero-point, thermal or spin–orbit terms, and none is a barrier. Each slab's energy had a search for lower electronic states, spin-polarised ones included (a lighter one in HSE06). Each gas is the lowest of a few shapes, in each functional's own lowest spin, which needn't be the measured ground state.", "starting_surface": "Ga₄₈N₄₈, over 98.6 Å². The slab was cut from the bulk crystal, with 4 bilayers and a bare, relaxed back. The lowest 2 are held.", "search": "Basin hopping with short anneals, on the learned potentials PET-MAD-XS and PET-MAD-S (1.6), which have no spin, tried 11,490 structures, with the added atoms on the surface, in its bonds and beneath it. From the lowest, 200 more were tried on another learned potential. The lowest structures on like materials, at a lower coverage (repeated at other sites), at a neighbouring coverage (after a further search) and with other added elements were also tried here, first on a learned potential. The surface's own atoms could move, but none was added or lost beyond the exchange, which fixes only the net composition. A structure didn't count if a molecule had come off, if two like added atoms had bonded, if one lay among the held atoms, or if it stood over 6 Å above the starting top. DFT calculated 20 of them and relaxed 15, with PET-MAD-S choosing the optimiser's steps. The lowest in this cell needn't be the real surface's form, nor one that it can reach.", "known_errors": "This surface's values haven't been checked against measurements. On elemental metals, r²SCAN+rVV10 overbound 14 measured adatoms by a mean 12% of their bonds (0.41 eV), and RPBE erred by 5%. Against nine measured enthalpies of reactions among main-group gases, the bare electronic energies were off by a mean 2% (0.16 eV) in r²SCAN+rVV10, 8% in RPBE, 5% in rev-vdW-DF2 and 2% in HSE06. Against four of tungsten's fluorides, which also lack spin–orbit coupling, r²SCAN+rVV10 overbound by a mean 7% (0.9 eV). Removal energies haven't been checked against measurements, and aren't etch rates. They can jump by several eV between coverages, with how well the hole heals. Of about 1,600 whose remaining atoms another calculation also reached, a fifth were over 10% lower with the rest in its lowest known form. RPBE's removal energies can be far below the others'. In one test each on Si, TiN and HfO₂, relaxing the slabs in RPBE at its own volume raised them by 1, 5 and 19% (up to 0.65 eV), which closed under a fifth of that difference. A second search, twice as hard and from another seed, ended over 0.05 eV a cell above or below the first in 3 of 78 plain overlayers, and in 33 of 76 rebuilt layers. Those 33 differed by a median 3% of the mean reaction energy (0.04 eV), and four by over 10%. On the same structures and one k-point, VASP differed from our DFT code by a mean 0.7% in both 173 reaction energies (0.01 eV) and 100 removal energies (0.03 eV). Lower structures can still have been missed. A rebuilt layer's shift of levels depends on the structure that its search ended in, which all the methods share. In 76 such layers a second search moved it by a mean 22% (0.24 eV) in r²SCAN+rVV10, and by up to 2 eV, with a change of sign. It moved 78 plain overlayers' shifts by a mean 4%, and seven of those by 0.05 to 0.5 eV.", "lowest_structure_in_r²SCAN+rVV10": "Back bonds broken in the cell, besides those of the atoms that were exchanged: 2. Added atoms that lie beneath a neighbour: 0. Atoms other than H, N, O, S and halogens that lie over 1.2 Å from the starting places that they best match: 2 Ga (up to 4.9 Å; 2 lifted by over 1.5 Å, and at most 2.2). New bonds among the surface's own atoms: 2 Ga–N.", "reaction_energies_eV (negative is downhill)": [{"reaction": "N(surface) + 3 HBr(g) → 3 Br(surface) + NH₃(g)", "mean_from_the_starting_surface": {"r²SCAN+rVV10": -4.0, "RPBE": -2.71, "rev-vdW-DF2": -3.63, "HSE06": -3.42}, "methods_on_its_sign": "they agree", "mean_from_2_to_3_in_the_cell": {"r²SCAN+rVV10": -2.89, "RPBE": -1.79, "rev-vdW-DF2": -2.66, "HSE06": -2.35}}, {"reaction": "N(surface) + 3/2 Br₂(g) → 3 Br(surface) + 1/2 N₂(g)", "mean_from_the_starting_surface": {"r²SCAN+rVV10": -4.58, "RPBE": -3.33, "rev-vdW-DF2": -4.12, "HSE06": -3.94}, "methods_on_its_sign": "they agree"}], "taking_off_an_atom": {"about": "The energy to take one atom of the surface into the gas, alone or with ligands from within 5 Å. PET-MAD-S ranked up to 12 unlike atoms that have enough within that reach, mostly with only their own and the nearest others, and DFT relaxed what the easiest of those left behind. That had no further search, so each value is an upper bound on its reaction's energy in this cell. A lone atom was taken from a modified site. Bonds and moves are net changes, since a like atom can drop into the hole. Only these products were tried.", "from_this_surface": [{"leaves_as": "GaBr₃(g)", "its_unpaired_electrons_in_r²SCAN+rVV10": 0, "energy_eV": {"r²SCAN+rVV10": 2.85, "RPBE": 0.87, "rev-vdW-DF2": 2.45, "HSE06": 1.83}, "methods_on_the_sign": "they agree", "bonds_cut": {"Ga–N": 1, "Ga–Br": 2}, "its_ligands": "It had 3 of its 3 ligands already.", "atoms_tried": 11, "largest_move_of_the_rest_Å": 0.99}]}, "the_modified_layer": {"about": "All in r²SCAN+rVV10, as means over each group. For the surface's own atoms, two numbers are the values before and after the modification. Bonds are judged by distance. A back bond joins two of the starting surface's atoms, other than H and terminal groups, and counts as broken once it's 25% longer or another atom has gone into it. ICOHP (more negative for a stronger covalent bond, and not a bond energy) and the bond order ICOBI come from our DFT code's own, still provisional projection, and compare only between bonds of the same elements. Bader's charges are left out where their basins are in doubt. Löwdin's depend on the projection, and show only trends.", "added_atoms": [{"atoms": "6 Br, bonded to 2 Ga", "height_over_those_Å": 1.47, "Bader_charge_e": -0.51, "Löwdin_charge_e": 0.0, "Br–Ga": {"length_Å": 2.476, "range_Å": [2.37, 2.69], "ICOHP_eV": -4.21, "ICOBI": 0.58}}, {"atoms": "3 Br, bonded to 1 Ga", "height_over_those_Å": 1.16, "Bader_charge_e": -0.5, "Löwdin_charge_e": -0.17, "Br–Ga": {"length_Å": 2.288, "ICOHP_eV": -6.58, "ICOBI": 0.96}}], "lowest_and_highest_added_atom_over_the_starting_top_Å": [-0.51, 3.6], "mean_distance_to_the_nearest_like_added_atom_Å": {"Br": 3.5}, "the_surface's_atoms": [{"atoms": "7 Ga, bonded to 1 Br of the added atoms", "rise_Å": 0.05, "Bader_charge_e": [1.62, 1.62], "change_of_Löwdin_charge_e": -0.1, "back_bonds_an_atom": {"before": 3.6, "kept": 3.0, "lost_in_the_exchange": 0.6}, "kept_back_bonds": {"to": "N", "length_Å": [1.909, 1.902], "ICOHP_eV": [-6.14, -6.11], "ICOBI": [0.744, 0.724]}}, {"atoms": "1 Ga, bonded to 2 Br of the added atoms", "rise_Å": -0.09, "Bader_charge_e": [1.68, 1.54], "change_of_Löwdin_charge_e": -0.21, "back_bonds_an_atom": {"before": 4.0, "kept": 2.0, "lost_in_the_exchange": 2.0}, "kept_back_bonds": {"to": "N", "length_Å": [1.987, 1.903], "ICOHP_eV": [-4.98, -6.11], "ICOBI": [0.573, 0.749]}}, {"atoms": "2 lifted Ga, bonded to 3 Br of the added atoms", "rise_Å": 2.2, "Bader_charge_e": [1.55, 1.48], "change_of_Löwdin_charge_e": -0.31, "back_bonds_an_atom": {"before": 3.0, "kept": 0.0, "broken": 1.0, "lost_in_the_exchange": 2.0, "new": {"N": 1.0}}}], "broken_back_bonds_in_the_cell": 2}, "levels_eV": {"about": "The edges are the highest filled and lowest empty levels on the mesh, from the vacuum over the top face. The whole slab's are often states of its untreated back, so the upper half's take only levels with a third or more of their weight above about the starting slab's middle, and can jump by 1 eV or more as a level crosses that share. They are a thin slab's, which may be surface states, and aren't the bulk's ionisation energy or electron affinity.", "edges": {"r²SCAN+rVV10": {"before": {"whole_slab": [-5.87, -3.91], "upper_half": [-5.87, -3.91]}, "after": {"whole_slab": [-6.29, -4.81], "upper_half": [-6.29, -3.87]}}, "HSE06": {"before": {"whole_slab": [-6.27, -3.46], "upper_half": [-6.27, -3.46]}, "after": {"whole_slab": [-6.85, -4.52], "upper_half": [-6.85, -3.58]}}}, "rise_of_the_vacuum_level_over_the_held_atoms'_potential": {"r²SCAN+rVV10": 1.07, "RPBE": 1.08, "rev-vdW-DF2": 0.93, "HSE06": 1.23}}, "other_structures": {"others_that_r²SCAN+rVV10_relaxed_to_within_0.01_to_0.2_eV_a_cell": 3, "some_with_other_sites_or_bonds (which needn't be the next lowest)": [{"r²SCAN+rVV10_energy_above_this_one_eV_a_cell": 0.2, "added_atoms": "6 Br bonded to 1 Ga; 3 Br bonded to 3 Ga. Broken bonds of the surface's own: 0."}]}, "structure": {"about": "Relaxed in r²SCAN+rVV10, in Cartesian Å, and without its 48 deepest atoms.", "cell": [[10.845, 0.0, 0.0], [-4.937, 9.095, 0.0], [0.0, 0.0, 29.0]], "added": ["Br 3.90 6.92 14.73", "Br 2.18 2.09 14.00", "Br 5.63 3.64 13.99", "Br 0.37 8.87 13.60", "Br -3.54 7.08 13.49", "Br 9.20 1.20 13.42", "Br -0.93 4.85 11.93", "Br 2.10 6.30 11.83", "Br 1.70 3.32 10.62"], "others": ["Ga 5.04 8.04 13.10", "Ga 4.27 2.05 13.07", "N 4.95 7.74 11.22", "N 4.51 1.68 11.19", "Ga 0.50 9.09 11.17", "N 7.24 3.15 11.10", "Ga -2.41 7.58 11.09", "N 1.74 0.12 11.07", "Ga 8.25 1.62 11.06", "Ga 5.74 6.03 10.92", "N 7.12 0.17 10.31", "Ga 5.56 3.05 10.29", "N -0.62 7.77 10.29", "Ga 2.88 1.30 10.29", "Ga 0.07 0.09 10.27", "Ga 3.30 7.73 10.25", "Ga 0.29 6.11 10.24", "N 4.70 4.72 10.21", "Ga 8.18 4.43 10.19", "N -3.36 6.21 10.18", "N 9.83 1.58 10.13", "N 3.43 7.03 8.45", "N 0.62 5.53 8.45", "Ga 4.35 5.28 8.45", "Ga 9.61 2.25 8.42", "Ga 6.82 0.78 8.42", "N 5.87 2.46 8.40", "N 3.11 0.96 8.39", "Ga -0.91 8.34 8.39", "N -2.14 3.99 8.39", "N 6.21 8.52 8.38", "Ga 7.13 6.83 8.34", "Ga 1.53 3.82 8.29", "Ga 1.74 6.86 7.51", "Ga 1.39 0.75 7.50", "N 0.79 8.54 7.50", "Ga 6.96 3.78 7.50", "Ga 4.19 2.29 7.49", "Ga 4.52 8.36 7.49", "Ga -1.10 5.32 7.49", "N 3.25 4.00 7.48", "N -1.99 7.03 7.48", "N 0.47 2.47 7.47", "N 6.04 5.50 7.46", "N 8.49 0.95 7.45"]}, "run_times": ["r²SCAN+rVV10 relaxation of the starting surface in our DFT code, with other functionals' single points (96 atoms): 776 s on 16 vCPUs (AMD EPYC).", "r²SCAN+rVV10 relaxations of a gas in our DFT code, with other functionals' single points, 5 runs (2 to 4 atoms): 56 to 321 s each on 8 vCPUs (AMD EPYC, Intel Xeon).", "relaxations with the treatment undone, on the learned potential PET-MAD-S (1.6): 167 s on 16 vCPUs (AMD EPYC 9755).", "HSE06 single points in our DFT code, from r²SCAN+rVV10's states, 2 runs (96 to 102 atoms): 29 to 60 s each on one H100.", "basin hopping on the learned potentials PET-MAD-XS and PET-MAD-S (1.6), 4 runs (102 atoms): 1,300 to 2,996 s each on 16 vCPUs (AMD EPYC, Intel Xeon).", "random changes to structures, with no calculation: 7 s on 4 vCPUs (Intel Xeon).", "relaxations with a learned potential, and not DFT, 6 runs (102 atoms): 1 to 22 s each on one shared H100.", "r²SCAN+rVV10 relaxations of a coverage's candidates in our DFT code, with other functionals' single points (102 atoms): 2,291 s on 16 vCPUs (Intel Xeon).", "r²SCAN+rVV10 relaxations of the surfaces that products leave behind, in our DFT code, with other functionals' single points (98 atoms): 521 s on 16 vCPUs (Intel Xeon)."]}